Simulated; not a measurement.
{"formula": "MoMn4Ir", "space_group": "F-43m", "property": "magnetic moments under pressure", "method": {"name": "r²SCAN, from cells of slightly less and more volume with the shape and atoms relaxed, at 0 K", "program": "dft", "known_error": "In our tests of r²SCAN on three strongly magnetic metals, the net moment's fall with pressure was within 12% of the measured one in two of them, but three times too small in YFe₂, and in 29 crystals whose d ln m/d ln V was 1 or more, another meta-GGA found no magnetic order in half, and typically differed by a factor of two in the rest."}, "notes": ["r²SCAN can give V, Cr or Mn moments that are too large, or that the real metal lacks, and may then make it far too soft. In one test, on ten metals in which a third or more of the atoms were of those elements and had at least 1 μB, three bulk moduli were 24 to 43% below the measured ones, and the rest within 18%.", "The values leave out spin–orbit coupling.", "The remaining notes are on the crystal's structure and ground state.", "r²SCAN can give a metal moments that are too large, or that the real one lacks, and can choose the wrong order."], "caution": "The crystal's structure or ground state is in some doubt; see the notes after the results.", "values": {"log_moment_slope_with_log_volume": 2.19, "hydrostatic_bulk_modulus_GPa": 173}, "structure": {"cell": {"a": 6.738}, "sites": [["Mo", "4a", 0, 0, 0], ["Mn", "16e", 0.6244, 0.6244, 0.6244], ["Ir", "4c", 0.25, 0.25, 0.25]], "relaxed_in": "r²SCAN", "starting_structure": "a calculated one from the Alexandria database"}, "ground_state": {"method": "r²SCAN", "program": "dft", "energy_above_hull_meV_per_atom": 284, "magnetic_order": "antiferromagnetic"}, "notes_on_the_results": {"notes": ["With 2% less and more volume (steps of 0.02 in ln V), and the shape and atoms relaxed, in the same magnetic order, the pressure changes by +3.65 and −3.28 GPa, which is a bulk modulus of 173 GPa.", "The integral of the spin density's size, which is 1.78 μB per atom, changes by −4.46% when squeezed and by +4.32% when stretched, so d ln m/d ln V is 2.19.", "The remaining notes are on the crystal's structure and ground state.", "In its magnetic order, a distortion strains the crystal by up to 1.2% and shifts atoms by up to 0.01 Å, which is averaged out in the structure that is given."]}, "run_times": {"this_property": ["r²SCAN relaxation in a fixed cell, 5 runs (6 atoms, 1,152 k-points, spin-polarised): from 14 s (1 step) to 39 s (3 steps) on 16 vCPUs, summing to 1.9 min."]}}